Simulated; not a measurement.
{"formula": "TlPt2Se3", "space_group": "P-3m1", "property": "core-level shift in X-ray photoemission", "of": {"line": "Se 3d", "reference": "2H-NbSe₂, in space group 194"}, "method": {"name": "r²SCAN without spin–orbit coupling, with a core electron taken out of one atom in a supercell of 72 atoms, and the valence electrons relaxed (ΔSCF). Our own script subtracts the reference crystal's result", "program": "VASP 6.6.1, with our DFT code and pydefect 0.10.1 for a charged supercell's images", "known_error": "In our tests on 31 lines of mostly covalent crystals with a gap and no oxygen or halogen, it missed the measured shifts by 0.3 eV on average, usually too high, and by about 0.9 in diamond, AlN and ZnS, while in ionic oxides most shifts were about 1 eV too high."}, "notes": ["The hole leaves the supercell charged. The screening part includes a correction of +0.11 eV for its periodic images, with the electrons' permittivity of 13.8 to 16.9 that our DFT code gives in r²SCAN.", "Counted from the valence band's top, as the known error's measurements of such crystals are too, a shift tells as much of that top as of the atom's charge. Counted from the Fermi level, as most spectra are, the line would lie higher by up to that top's real distance from the conduction band. The top is r²SCAN's, whose error differs between kinds of state, so a small shift between two crystals with unlike tops may be the functional's.", "A positive shift is a higher binding energy than the reference's. The initial-state part is from the level's depth in the ground state, and the screening part is positive where the hole is screened less well than in the reference. Satellites, vibrations and surfaces are left out.", "The level's depth is from the crystal's own cell, and the screening part from two runs of the supercell with the same settings, with the hole and without. There the hole's atom is a species of its own, and the others may have softer PAW files.", "The reference was calculated at its measured structure."], "caution": "The crystal's structure or ground state is in some doubt; see the notes after the results.", "values": {"binding_energy_from_the_valence_band_top_eV": 54.01, "binding_energy_shift_eV": 0.91, "initial_state_part_eV": 0.79, "screening_part_eV": 0.11, "counted_from": "the valence band's top", "reference_counted_from": "the Fermi level"}, "structure": {"cell": {"a": 7.465, "c": 6.019}, "sites": [["Tl", "2d", "1/3", "2/3", 0.3448], ["Pt", "1a", 0, 0, 0], ["Pt", "3e", 0.5, 0, 0], ["Se", "6i", 0.1695, 0.8305, 0.7916]], "relaxed_in": "r²SCAN", "starting_structure": "a calculated one from the Materials Project"}, "ground_state": {"method": "r²SCAN", "program": "our DFT code", "energy_above_hull_meV_per_atom": 0, "magnetic_order": "none"}, "notes_on_the_results": {"notes": ["The remaining notes are on the crystal's structure and ground state.", "Without spin–orbit coupling, a narrow gap in r²SCAN of a compound of Sb, Te, Hg or Tl can be too wide as well as too narrow."]}, "run_times": {"this_property": ["Our DFT code, r²SCAN DFPT permittivity and Born charges with their ground state (12 atoms, 150 k-points, 288-point k-mesh for the density and further k-points of its own for the field's response): 98 s on 16 vCPUs (AMD EPYC).", "pydefect, image-charge correction: 2 s on 4 vCPUs (AMD EPYC).", "Its runs, timed or not, include those on its reference."]}}